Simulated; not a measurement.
{"formula": "Ag2GeO4", "space_group": "Fddd", "property": "refractive index and optical absorption", "method": {"name": "r²SCAN by independent particles, moved to HSE06's gap, without excitons, local fields, phonons or spin–orbit coupling", "program": "dft", "known_error": "We have no test on magnets, and in our tests on 54 other crystals with direct gaps over 1.2 eV, it missed the refractive index measured below the gap by 3% on average."}, "notes": ["The onsets share the error of HSE06's gap. We have no test on such magnets, and in our tests on 44 magnetic insulators of 3d metals HSE06 missed the measured gap by 0.7 eV on average.", "Coordinates of k are in the reciprocal axes of the conventional cell.", "The remaining notes are on the crystal's structure and ground state.", "r²SCAN can choose the wrong magnetic order, or give one to a crystal that really has none."], "caution": "Some of these results are doubtful; see the notes after them.", "values": {"refractive_index_at_long_wavelengths": 2.92, "electronic_permittivity": 8.54, "refractive_index_at_589_nm": 5.37, "refractive_index_at_589_nm_by_polarisation": {"along a": 6.62, "along b": 2.58, "along c": 6.03}, "birefringence_at_long_wavelengths": 1.199, "birefringence_at_589_nm": 4.045, "abbe_number": null, "onset_of_direct_absorption_at_1_per_μm_eV": 1.57, "onset_above_band_gap_eV": 0.0, "onset_of_direct_absorption_at_10_per_μm_eV": 1.94, "direct_absorption_at_589_nm_per_μm": 94, "efficiency_of_an_ideal_solar_cell_0.5_μm_thick_by_direct_absorption_percent": 31.1}, "structure": {"origin_choice": 2, "cell": {"a": 5.96, "b": 10.215, "c": 11.93}, "sites": [["Ag", "16f", 0.125, 0.4713, 0.125], ["Ge", "8a", 0.125, 0.125, 0.125], ["O", "32h", 0.0436, 0.266, 0.4531]], "relaxed_in": "r²SCAN", "starting_structure": "a calculated one from the Alexandria database"}, "ground_state": {"method": "r²SCAN", "program": "dft", "energy_above_hull_meV_per_atom": 75, "magnetic_order": "antiferromagnetic"}, "notes_on_the_results": {"notes": ["Every transition is moved up by 1.34 eV, which makes the least direct gap 1.57 eV, as in HSE06. That is also its band gap, to within 0.02 eV.", "The transition across r²SCAN's least direct gap, at a point near k = (0.5, 0, 0.47), is weak: its Kane energy 2|p|²/m is 0.01 eV, as a mean over polarisations (0.01 along a, 0.00 along b and 0.02 along c). No transition at that point up to 3.0 eV higher has a mean Kane energy of 1 eV.", "Up to 9 eV, the mean ε₂, smoothed by 0.1 eV, has peaks of 26 at 2.1 eV and 6.4 at 3.0 eV.", "Light of 589 nm lies above the direct gap, so the index there is the real part of a complex one, which we haven't tested and which can change fast with the wavelength. The mean index doesn't rise from 656 nm to 486, where it is 4.42 and 1.51, so it has no Abbe number.", "Sunlight (AM1.5G) offers 26.8 mA/cm² above the band gap of 1.56 eV, of which a film 500 nm thick on a mirror, with no reflection at its front, absorbs 26.7. With only the radiative loss of a perfect absorber with that gap, a film's efficiency would be 31.1%. That is as uncertain as the absorption near the edge.", "The shift exceeds the gap that it corrects, so the strength of the absorption near the edge is uncertain. Where that absorption is strong, the index is uncertain too, even at long wavelengths. In a magnet one shift for all transitions is crude, and those within an ion's own shell, which colour many such crystals, are missing.", "The remaining notes are on the crystal's structure and ground state.", "Without a U, the gap in r²SCAN of a compound with moments on an open d shell can be several times too narrow."]}, "run_times": {"this_property": ["HSE06 single point with band energies (14 atoms, 45 k-points, bands at 7 k-points, spin-polarised): 2.5 min on 16 vCPUs (Intel Xeon).", "r²SCAN single point with independent-particle optics (14 atoms, 240 k-points, 120-point k-mesh for the optics, 117 bands, k·p interpolation between the k-points, spin-polarised): 50 s on 16 vCPUs (Intel Xeon).", "r²SCAN single point with independent-particle optics (14 atoms, 240 k-points, 1 k-point for the optics, 17 empty bands, spin-polarised): 69 s on 16 vCPUs (Intel Xeon).", "Together these used 72 vCPU-minutes."]}}